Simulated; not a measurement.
{"formula": "Rb2USi3O9", "space_group": "P6_3/m", "property": "relaxed structure and formation energy", "method": {"name": "r²SCAN+U (U = 1 eV on uranium)", "program": "dft", "known_error": "On oxides and halides of Ce and uranium in our tests, it missed measured formation enthalpies by 0.04 eV per atom on average."}, "notes": ["A learned potential took the relaxation's first steps, and DFT finished it. No distortion of lower symmetry was looked for, except any that an order of spins or orbitals brings, so the crystal may be unstable against one.", "The values with spin–orbit coupling rest on a further run, with no atom moved and the spins started along c. All the others leave it out.", "The hull is built from a list of measured and predicted phases of these elements, in the same method. Most of those were relaxed by a learned potential and then loosely by DFT, which in a few left the potential's cell as it was.", "The energies of the metals with a U, and of O₂, F₂ and Cl₂, each have a shift that is fitted to measured formation enthalpies.", "A label such as O1 counts that element's sites, in the structure's order.", "The formation energy is relative to bcc Rb, uranium's fitted energy, diamond Si and O₂'s fitted energy.", "Our list of phases has no other structure of this formula, so none was compared.", "The moments on uranium are the spins alone, without the orbital moment, which opposes the spin and is usually as large or larger. The real moments on uranium, and their order, may be quite different, or they may vanish.", "Uranium has no stable isotope, so this crystal is radioactive.", "The formation energy isn't corrected for spin–orbit coupling.", "In our tests on UO₂, CeO₂ and CeF₃, the gap in r²SCAN+U was about 1 to 3 eV too narrow (against the measured gaps in Chen and Kaltsoyannis, J. Phys. Chem. C 126, 11426, 2022; Lukens et al., Chemical Science, 2023; and Itoh et al., Journal of Luminescence, 2009).", "With spin–orbit coupling a gap in r²SCAN+U is usually too narrow, so it needn't be nearer the real one than the gap without.", "r²SCAN+U can choose the wrong magnetic order, or give one to a crystal that really has none."], "caution": "Some of these results are doubtful; see the notes after them.", "structure": {"cell": {"a": 7.224, "c": 10.643}, "sites": [["Rb", "4f", "1/3", "2/3", 0.0573], ["U", "2b", 0, 0, 0], ["Si", "6h", 0.3968, 0.1324, 0.25], ["O", "6h", 0.4917, 0.3926, 0.25], ["O", "12i", 0.0287, 0.7603, 0.6222]], "relaxed_in": "r²SCAN+U (U = 1 eV on uranium)", "before_relaxation": {"source": "a guess, made by putting other elements into another crystal's structure, and relaxing or resizing it with learned potentials", "space_group": "P6_3/m", "cell": {"a": 7.245, "c": 10.559}, "sites": [["Rb", "4f", "1/3", "2/3", 0.0557], ["U", "2b", 0, 0, 0], ["Si", "6h", 0.3977, 0.133, 0.25], ["O", "6h", 0.492, 0.3926, 0.25], ["O", "12i", 0.0317, 0.76, 0.6203]]}}, "values": {"formation_energy_eV_per_atom": -3.095, "energy_above_hull_meV_per_atom": 0, "band_gap_eV": 2.18, "gap_is_direct": true, "least_direct_gap_eV": 2.18, "density_g_per_cm3": 4.4, "volume_Å3_per_atom": 16.03, "magnetic_order": "antiferromagnetic", "kind_of_order_is_decided_in_this_method": false, "net_moment_μB_per_formula_unit": 0.0, "band_gap_with_spin_orbit_eV": 1.82, "dimensions_of_bonding": 3, "is_polar": false, "nearest_neighbours_Å": {"Si–O": 1.61, "U–O": 2.26, "Rb–O": 2.96}, "neighbours": {"Rb": "9 O (3 at 2.96, 3 at 3.23 and 3 at 3.42 Å) [3 more O at 3.61 Å]", "U": "6 O at 2.26 Å [UO₆ octahedron]", "Si": "4 O (2 at 1.61 and 2 at 1.65 Å) [SiO₄ tetrahedron, angles 106 to 116°]", "O1": "2 Si at 1.65 Å (134° apart) and 2 Rb at 3.42 Å", "O2": "1 Si at 1.61 Å, 1 U at 2.26 Å and 2 Rb at 2.96 and 3.23 Å"}, "shortest_distances_of_other_pairs_Å": {"Si–Si": 3.04, "U–Si": 3.67, "Rb–Si": 3.71}, "lowest_mixture_of_other_formulas": [{"formula": "Rb2Si4O9", "space_group": "P-1", "share_of_atoms": 0.5, "formation_energy_eV_per_atom": -2.947, "structure_is_by_analogy": true}, {"formula": "Rb2Si2O5", "space_group": "P2_1/c", "share_of_atoms": 0.3, "formation_energy_eV_per_atom": -2.811, "structure_is_by_analogy": true}, {"formula": "UO2", "space_group": "Cmce", "share_of_atoms": 0.2, "formation_energy_eV_per_atom": -3.696, "structure_is_from": "our own calculations"}], "energy_above_that_mixture_meV_per_atom": -39}, "notes_on_the_results": {"notes": ["The lowest orders that were compared lie within 1 meV per magnetic atom of each other, so in this method the crystal would order only below about 10 K, if at all, unless other pairs of spins couple more strongly.", "Through its 6 O, U shares corners with 6 Si. Through its 4 O, Si shares corners with 2 U and 2 Si (Si–O–Si 134°). That count leaves out Rb.", "The relaxed crystal is itself among the listed phases, one built by analogy with a form of Rb₂ThSi₃O₉.", "The magnetic order is undecided, since the lowest states are too close to rank with confidence.", "The gap depends on the order: in r²SCAN+U and on the same k-points, another state, with a net moment of 2.0 μB per formula unit, has a gap that is 0.11 eV narrower.", "Occupations of the f shells' natural orbitals, out of 1 for each spin, with U = 1 eV on uranium: U, majority 1.00, 0.99, 0.12 × 2, 0.07, 0.04 × 2 and minority 0.09 × 2, 0.08, 0.04 × 2, 0.03, 0.00. These 5f orbitals are found without spin–orbit coupling, which would mix them, so the real states are combinations of them.", "The electrons with a U may settle in several states, and this is the lowest that a search found in this cell.", "The band gap is direct, at M. The valence bands are as high at A, to within 0.01 eV."]}, "run_times": {"relaxation_and_ground_state": ["The learned potential PET-OMat, first guess at the structure, which DFT may not use (30 atoms): 16 s on 4 vCPUs (Intel Xeon).", "r²SCAN+U single point, 11 runs (spin-polarised): from 9 s (30 atoms, 48 k-points) to 2.6 min (60 atoms, 32 k-points, light settings) on 16 vCPUs, summing to 11 min.", "r²SCAN+U single point, 3 runs (30 atoms, light settings): from 9 s (48 k-points) to 76 s (18 k-points, spin-polarised) on 4 vCPUs, summing to 2.4 min.", "r²SCAN+U search for the lowest filling of the orbitals, 2 runs (30 atoms, 2×2×2 k-mesh, spin-polarised, light settings): 32 to 45 s each on 4 vCPUs (Intel Xeon).", "r²SCAN+U relaxation (30 atoms, 48 k-points, spin-polarised, 7 steps): 1.7 min on 16 vCPUs (Intel Xeon).", "r²SCAN+U single point with band energies, 3 runs (30 atoms, spin-polarised): from 37 s (18 k-points, bands at 8 k-points) to 40 s (100 k-points, bands at 31 k-points) on 16 vCPUs, summing to 1.9 min.", "r²SCAN+U+SOC single point with band energies, 2 runs (30 atoms, 18 k-points): 4.9 min (bands at 8 k-points) and 19 min (with a search for the band edges over many further k-points) on 16 vCPUs (Intel Xeon).", "Together these used 10 vCPU-hours."]}}